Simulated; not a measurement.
{"formula": "Mn2VSbO6", "space_group": "P2_1/c", "property": "band gap and magnetic moments under pressure", "method": {"name": "r²SCAN+U (U = 1.7 eV on Mn and 1 eV on V), from cells of slightly less and more volume with the shape and atoms relaxed, at 0 K", "program": "dft", "known_error": "In our tests of r²SCAN on nine mostly stiff crystals without moments, the gap's dE/d ln V was on average 1.0 eV from the measured one and its dE/dP 7 meV per GPa, though a soft crystal's error per GPa can be many times that, and those tests say nothing of a magnet's slopes."}, "notes": ["The slopes leave out spin–orbit coupling, which can change them.", "The remaining notes are on the crystal's structure and ground state.", "In our tests on oxides, the gap in r²SCAN with a U missed measured ones by 0.5 eV on average, and was about as often too wide as too narrow.", "r²SCAN+U can choose the wrong magnetic order, or give one to a crystal that really has none."], "caution": "Some of these results are doubtful; see the notes after them.", "values": {"gap_slope_with_pressure_meV_per_GPa": -4.4, "gap_slope_with_log_volume_eV": 0.82, "least_direct_gap_slope_with_log_volume_eV": 0.84, "log_moment_slope_with_log_volume": 0.12, "hydrostatic_bulk_modulus_GPa": 186}, "structure": {"cell": {"a": 5.228, "b": 5.379, "c": 9.242, "beta": 123.56}, "sites": [["Mn", "4e", 0.2328, 0.0488, 0.7454], ["V", "2a", 0, 0, 0], ["Sb", "2d", 0.5, 0, 0.5], ["O", "4e", 0.1294, 0.1905, 0.4413], ["O", "4e", 0.2426, 0.6954, 0.4304], ["O", "4e", 0.3784, 0.06, 0.2567]], "relaxed_in": "r²SCAN+U (U = 1.7 eV on Mn and 1 eV on V)", "starting_structure": "a calculated one from the Open Quantum Materials Database"}, "ground_state": {"method": "r²SCAN+U", "program": "dft", "energy_above_hull_meV_per_atom": 35, "band_gap_eV": 1.58, "band_gap_with_spin_orbit_eV": 1.58, "magnetic_order": "antiferromagnetic"}, "notes_on_the_results": {"notes": ["With 2% less and more volume (steps of 0.02 in ln V), and the shape and atoms relaxed, in the same magnetic order, the pressure changes by +3.88 and −3.55 GPa, which is a bulk modulus of 186 GPa. Each 1% of volume changes a by 0.33%, b by 0.24% and c by 0.40%, and the angles too.", "The r²SCAN+U gap changes by −16 meV when squeezed and by +16 meV when stretched, so dE/d ln V is 0.82 eV and dE/dP is −4.4 meV per GPa.", "The least direct gap changes by −17 meV when squeezed and by +17 meV when stretched, so its dE/d ln V is 0.84 eV and its dE/dP is −4.5 meV per GPa.", "The integral of the spin density's size, which is 1.18 μB per atom, changes by −0.23% when squeezed and by +0.23% when stretched, so d ln m/d ln V is 0.12.", "A slope of under 1 eV in the volume is within the method's error, so even its sign is unsure."]}, "run_times": {"this_property": ["r²SCAN+U relaxation in a fixed cell, 9 runs (40 atoms, 96 k-points, spin-polarised): from 1.8 min (2 steps) to 3.6 min (4 steps) on 16 vCPUs (AMD EPYC), summing to 24 min.", "r²SCAN+U single point with band energies, 3 runs (40 atoms, 96 k-points, bands at 35 k-points, spin-polarised): 56 to 71 s each on 16 vCPUs (AMD EPYC), summing to 3.3 min.", "Together these used 7.4 vCPU-hours."]}}